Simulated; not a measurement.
{"formula": "Ti6Ta2Mo", "space_group": "P-3", "property": "relaxed structure and formation energy", "method": {"name": "r²SCAN", "program": "dft", "known_error": "On alloys and other crystals with few anions or none in our tests, it missed measured formation enthalpies by 0.05 eV per atom and volumes by 1.5% on average. Its competing phases and elements may have used any of our builds. Put on one zero, their energies agreed within 0.13 meV per atom in nine of ten, but about one magnetic run in fifty ended in another state."}, "notes": ["A learned potential took the relaxation's first steps, and DFT finished it. No distortion of lower symmetry was looked for, except any that an order of spins or orbitals brings, so the crystal may be unstable against one.", "The values with spin–orbit coupling rest on a further run, with no atom moved. All the others leave it out.", "The hull is built from a list of measured and predicted phases of these elements, in the same method. Most of those were relaxed by a learned potential and then loosely by DFT, which in a few left the potential's cell as it was.", "In our tests the cohesive energies of 22 transition metals missed by 0.4 eV per atom on average, and a compound carries its elements' errors in proportion.", "The states at the Fermi level are averaged over about 0.1 eV.", "The formation energy is relative to ω-Ti (lower in r²SCAN than its usual form), bcc Ta and bcc Mo.", "Our list of phases has no other structure of this formula, so none was compared."], "values": {"formation_energy_eV_per_atom": 0.026, "energy_above_hull_meV_per_atom": 78, "cohesive_energy_eV_per_atom": 5.49, "band_gap_eV": 0.0, "states_at_fermi_level_per_eV_per_atom": 0.96, "unenhanced_sommerfeld_coefficient_mJ_per_K2_per_mol_of_atoms": 2.27, "density_g_per_cm3": 8.02, "volume_Å3_per_atom": 17.14, "magnetic_order": "none", "formation_energy_with_spin_orbit_eV_per_atom": 0.024, "band_gap_with_spin_orbit_eV": 0.0, "states_at_fermi_level_with_spin_orbit_per_eV_per_atom": 0.96, "dimensions_of_bonding": 3, "is_polar": false, "nearest_neighbours_Å": {"Ti–Mo": 2.66, "Ti–Ta": 2.74}, "neighbours": {"Ti": "2 Mo at 2.66 and 3.29 Å, 3 Ta (1 at 2.74, 1 at 3.00 and 1 at 3.01 Å) and 8 Ti at 2.83 to 3.21 Å", "Ta": "9 Ti (3 at 2.74, 3 at 3.00 and 3 at 3.01 Å) and 2 Ta at 2.83 Å", "Mo": "12 Ti (6 at 2.66 and 6 at 3.29 Å) and 2 Mo at 2.83 Å"}, "lowest_mixture_of_other_formulas": [{"formula": "Ti", "share_of_atoms": 0.667}, {"formula": "Ta2Mo", "space_group": "I4/mmm", "share_of_atoms": 0.333, "formation_energy_eV_per_atom": -0.158, "structure_is_from": "Alexandria"}], "energy_above_that_mixture_meV_per_atom": 78}, "structure": {"cell": {"a": 7.937, "c": 2.827}, "sites": [["Ti", "6g", 0.0075, 0.3255, 0.2684], ["Ta", "2d", "1/3", "2/3", 0.7742], ["Mo", "1a", 0, 0, 0]], "relaxed_in": "r²SCAN", "before_relaxation": {"source": "a calculated one from the Alexandria database", "space_group": "P-3", "cell": {"a": 7.94, "c": 2.839}, "sites": [["Ti", "6g", 0.0087, 0.3261, 0.2744], ["Ta", "2d", "1/3", "2/3", 0.8017], ["Mo", "1a", 0, 0, 0]]}}, "notes_on_the_results": {"notes": ["No lower state came from starting with parallel or opposed spins."]}, "run_times": {"relaxation_and_ground_state": ["The learned potential PET-MAD, first guess at the structure, which DFT may not use (9 atoms): 14 s on 4 vCPUs (AMD EPYC).", "r²SCAN single point, 3 runs (9 atoms): from 8 s (325 k-points, light settings) to 17 s (81 k-points, spin-polarised) on 4 vCPUs (AMD EPYC), summing to 35 s.", "r²SCAN single point, 15 runs: from 8 s to 57 s (both of those: 9 atoms, 325 k-points, spin-polarised, light settings) on 16 vCPUs, summing to 4.8 min.", "r²SCAN relaxation (9 atoms, 325 k-points, 6 steps): 8 s on 16 vCPUs (AMD EPYC).", "r²SCAN single point with band energies (9 atoms, 350 k-points, bands at 266 k-points): 10 s on 16 vCPUs (AMD EPYC).", "r²SCAN single point with density of states (9 atoms, 144 k-points, 1,152-point k-mesh for the density of states): 12 s on 16 vCPUs (AMD EPYC).", "r²SCAN+SOC single point with density of states (9 atoms, 144 k-points, 1,152-point k-mesh for the density of states): 27 s on 16 vCPUs (AMD EPYC).", "Together these used 95 vCPU-minutes."]}}